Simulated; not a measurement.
{"formula": "RbPbNpO6", "space_group": "Imma", "property": "relaxed structure and formation energy", "method": {"name": "r²SCAN", "program": "dft", "known_error": "On compounds of Pa to Cm in our tests, with or without rVV10, it missed over 50 measured formation enthalpies by 0.07 to 0.08 eV per atom and 147 volumes by 2.2% on average."}, "notes": ["A learned potential took the relaxation's first steps, and DFT finished it. No distortion of lower symmetry was looked for, except any that an order of spins or orbitals brings, so the crystal may be unstable against one.", "The values with spin–orbit coupling rest on a further run, with no atom moved. All the others leave it out. With Pa to Cm we haven't tested the coupling's effect on the formation energy against measurement, and it can differ much between functionals and between programs.", "The hull is built from a list of measured and predicted phases of these elements, in the same method. Most of those were relaxed by a learned potential and then loosely by DFT, which in a few left the potential's cell as it was.", "In our tests the cohesive energies of Th to Cm missed by up to 1 eV per atom.", "Without spin–orbit coupling, which lowers free atoms of Tl, Pb, Bi and Po, the cohesive energy is too high.", "A label such as O1 counts that element's sites, in the structure's order.", "The formation energy is relative to bcc Rb, fcc Pb, α-Np and O₂ molecules.", "Our list of phases has no other structure of this formula, so none was compared.", "Neptunium has no stable isotope, so this crystal is radioactive.", "Its two gaps alone don't show whether spin–orbit coupling has inverted the bands.", "Where empty 5f levels set the gap, that in r²SCAN can be far narrower than a hybrid functional's, and we haven't tested it against measurement.", "With spin–orbit coupling a gap in r²SCAN is usually too narrow, unless the bands are inverted, so it needn't be nearer the real one than the gap without."], "values": {"formation_energy_eV_per_atom": -1.975, "energy_above_hull_meV_per_atom": 108, "cohesive_energy_eV_per_atom": 4.75, "band_gap_eV": 1.24, "gap_is_direct": true, "least_direct_gap_eV": 1.24, "density_g_per_cm3": 6.25, "volume_Å3_per_atom": 18.48, "magnetic_order": "none", "formation_energy_with_spin_orbit_eV_per_atom": -1.99, "band_gap_with_spin_orbit_eV": 0.83, "least_direct_gap_with_spin_orbit_eV": 0.88, "dimensions_of_bonding": 3, "is_polar": false, "nearest_neighbours_Å": {"Np–O": 1.96, "Pb–O": 2.07, "Rb–O": 2.91}, "neighbours": {"Rb": "11 O (1 at 2.91 and 10 at 3.37 to 3.74 Å) [1 more O at 3.94 Å]", "Pb": "6 O (2 at 2.07 and 4 at 2.22 Å) [PbO₆ octahedron, angles 84 to 96°]", "Np": "6 O (4 at 1.96 and 2 at 2.10 Å) [NpO₆ octahedron]", "O1": "2 Pb at 2.07 Å (127° apart) and 1 Rb at 2.91 Å", "O2": "2 Np at 2.10 Å (147° apart) and 2 Rb at 3.74 Å", "O3": "1 Np at 1.96 Å, 1 Pb at 2.22 Å and 1 Rb at 3.37 Å"}, "shortest_distances_of_other_pairs_Å": {"Pb–Pb": 3.71, "Pb–Np": 3.91}, "lowest_mixture_of_other_formulas": [{"formula": "Rb2Np2O7", "space_group": "Imma", "share_of_atoms": 0.611, "formation_energy_eV_per_atom": -2.879, "structure_is_by_analogy": true}, {"formula": "PbO2", "space_group": "P4_2/mnm", "share_of_atoms": 0.333, "formation_energy_eV_per_atom": -0.964, "structure_is_from": "the Materials Project"}, {"formula": "O2", "space_group": "C2/m", "share_of_atoms": 0.056, "formation_energy_eV_per_atom": -0.028, "structure_is_from": "the Materials Project"}], "energy_above_that_mixture_meV_per_atom": 108}, "structure": {"cell": {"a": 7.424, "b": 8.039, "c": 11.147}, "sites": [["Rb", "4e", 0, 0.25, 0.5933], ["Pb", "4c", 0.25, 0.25, 0.25], ["Np", "4a", 0, 0, 0], ["O", "4e", 0, 0.25, 0.3325], ["O", "4e", 0, 0.25, 0.9464], ["O", "16j", 0.1872, 0.0511, 0.1178]], "relaxed_in": "r²SCAN", "before_relaxation": {"source": "a calculated one from the Alexandria database", "space_group": "Imma", "cell": {"a": 7.542, "b": 8.095, "c": 11.314}, "sites": [["Rb", "4e", 0, 0.25, 0.5939], ["Pb", "4c", 0.25, 0.25, 0.25], ["Np", "4a", 0, 0, 0], ["O", "4e", 0, 0.25, 0.334], ["O", "4e", 0, 0.25, 0.9486], ["O", "16j", 0.1861, 0.0502, 0.1174]]}}, "notes_on_the_results": {"notes": ["Through its 6 O, Pb shares corners with 2 Pb (Pb–O–Pb 127°) and 4 Np. Through its 6 O, Np shares corners with 4 Pb and 2 Np (Np–O–Np 147°). That count leaves out Rb.", "No moments survive from a start with parallel spins.", "The band gap is direct, at the zone-boundary point k = (0, 0, 1). The conduction bands are as low at Γ, to within 0.01 eV. Here k is in the reciprocal axes of the conventional cell."]}, "run_times": {"relaxation_and_ground_state": ["The learned potential PET-OMat, first guess at the structure, which DFT may not use (18 atoms): 9 s on 4 vCPUs (AMD EPYC).", "r²SCAN single point, 3 runs (18 atoms): from 22 s (3×3×3 k-mesh) to 62 s (3×3×3 k-mesh, spin-polarised) on 4 vCPUs (Intel Xeon), summing to 2.3 min.", "r²SCAN single point (18 atoms, 3×3×3 k-mesh, spin-polarised): 39 s on 16 vCPUs (Intel Xeon).", "r²SCAN relaxation (18 atoms, 3×3×3 k-mesh, 5 steps): 58 s on 4 vCPUs (Intel Xeon).", "r²SCAN single point with band energies (18 atoms, 3×3×3 k-mesh, bands at 55 k-points): 18 s on 16 vCPUs (Intel Xeon).", "r²SCAN single point with band energies (18 atoms, 3×3×3 k-mesh, bands at 8 k-points): 24 s on 4 vCPUs (Intel Xeon).", "r²SCAN+SOC single point with band energies, 2 runs (18 atoms, 3×3×3 k-mesh): 62 s (bands at 9 k-points) and 6.0 min (with a search for the band edges over many further k-points) on 16 vCPUs (Intel Xeon).", "Together these used 2.4 vCPU-hours."]}}